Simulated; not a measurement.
{"fragment": "Ir(hfac)(CO)2", "formula": "IrC7HO4F6", "abbreviations": {"hfac": "hexafluoroacetylacetonate, C5HO2F6"}, "face": "Ir(111)", "about": "Part of a network of reactions for the thermal atomic layer deposition of Ir on itself. The slab was cut from the crystal at rev-vdW-DF2's lattice (a = 3.859 Å), and is 11.1 Å thick, with its lowest 67% of atoms held. In rev-vdW-DF2's tests of this slab with Cl, CO and an adatom, a finer k-mesh than the energies' moved an energy of adsorption by up to 0.02 eV (1.0%), a wider cell (where the site was the same) by 0.05 eV (2.3%), and more held layers by 0.06 eV (2.9%), where the percentages are of those energies' mean size.", "method": "Plane-wave PAW DFT. rev-vdW-DF2 made the structures and vibrations, from starts that learned potentials proposed, and r²SCAN+rVV10, optB88-vdW and RPBE are single points on those structures. optB88-vdW is close kin to rev-vdW-DF2, so their agreement shows little, and RPBE has no dispersion, so it binds large fragments too weakly. A star marks what is adsorbed. Each fragment is alone in its cell on a clean face, where a film that grows is crowded and rough. Energies are electronic, with no zero-point energy unless they say so. The slab is Ir150, with its lowest 100 atoms held, in a cell of 1.61 nm² by 30 Å, with a dipole correction. Its k-mesh is 2×2 shifted for structures and 3×3 shifted for energies, which are extrapolated from a Gaussian smearing of 0.2 eV. Each energy had a search for lower electronic states. rev-vdW-DF2's also tested for a magnet, and the other methods have spin only where it found one. Free molecules and solids were relaxed in rev-vdW-DF2 too, in cells and meshes of their own, and each method has one cutoff for them and the slab. Atoms count as bonded within 1.22 times the sum of their covalent radii plus 0.1 Å, and hollows of different stacking aren't told apart. Wavenumbers are with the slab held still, so by the reduced mass the stretch of a bond to one of its atoms is too low, by up to about half where that atom is much the lighter.", "search": "The learned potential PET-MAD relaxed 112 starts, which were made by bringing the free molecule down onto the face, and as that could put its centre on the slab, 72 more that were docked. It then tried 96 changes to the lowest. Another learned potential relaxed 144 more starts. DFT relaxed 4 of the proposed structures.", "known_errors": ["Against 9 binding energies of H, O and small molecules on Ru, Rh and Ir, derived from measurements, the mean absolute error was 0.33 eV (29% of the mean size) in rev-vdW-DF2, 0.49 (43%) in r²SCAN+rVV10, 0.33 (29%) in optB88-vdW and 0.29 (25%) in RPBE. In rev-vdW-DF2, all of them were too strong. RPBE's error is mostly that of NH₃ and two alkanes, which it binds too weakly or not at all. In rev-vdW-DF2, 7 differences between them of over 0.2 eV (0.61 on average) were 25% off, and 100% had the right sign. So rev-vdW-DF2 missed our pass mark (0.2 eV and 25%, with differences under 50% off and 85% right in sign). Trends between faces are barely tested. No measured case had a halogen, a precursor or a large ligand, or was on Mo or a compound.", "In all 26 whole reactions that were checked against tabulated enthalpies (of metal halides, carbonyls and RuO₄), all four methods put the way from the gaseous precursor to the film too far uphill, by a mean 1.6 to 1.9 eV a molecule (47% to 57% of the mean size). Their spread doesn't show this error, and how it's shared among the steps is unknown.", "A random 75 early fragments were searched again, about three times as hard and from another seed. In rev-vdW-DF2 that found a state over 0.1 eV lower (3% of a mean formation energy) in 6 of them, by at most 0.8 eV. The larger ones among them had had about 50 to 65 starts on PET-MAD, where later ones have 112."], "adsorption_energy_eV": {"reaction": "Ir(hfac)(CO)2(g) → Ir(hfac)(CO)2*", "rev-vdW-DF2": -2.85, "r²SCAN+rVV10": -3.62, "optB88-vdW": -2.84, "RPBE": -0.07, "range": "3.55 eV, 151% of their mean size (0.78 eV without RPBE)", "signs": "agree"}, "formation_energy_eV": {"reaction": "Ir(solid) + 7 CH4(g) + 4 H2O(g) + 6 HF(g) → Ir(hfac)(CO)2* + 20.5 H2(g)", "rev-vdW-DF2": 11.32, "r²SCAN+rVV10": 11.91, "optB88-vdW": 10.76, "RPBE": 15.51, "range": "4.75 eV, 38% of their mean size (1.15 eV without RPBE)", "signs": "agree"}, "desorption": {"about": "Whole, by detailed balance with an ideal gas, assuming that every collision sticks with no barrier, on 15 sites a nm². It may react sooner. The adsorbate's atoms vibrate harmonically on a rigid slab, with imaginary modes and those under 50 cm⁻¹ raised to that, which understates the entropy of what is loosely bound.", "°C": [200, 300, 400], "rev-vdW-DF2_zero_point_change_on_adsorbing_eV": -0.08, "free_energy_of_adsorption_at_10_Pa_eV": {"rev-vdW-DF2": [-1.34, -1.02, -0.7], "r²SCAN+rVV10": [-2.11, -1.79, -1.47], "optB88-vdW": [-1.34, -1.02, -0.7]}, "log10_rate_constant_per_s": {"rev-vdW-DF2": [-10.7, -5.4, -1.8], "r²SCAN+rVV10": [-18.9, -12.2, -7.5], "optB88-vdW": [-10.7, -5.4, -1.7], "range": [8.2, 6.8, 5.8]}, "unbound_at_this_structure_or_too_weakly_bound_for_a_rate_in": ["RPBE"]}, "in_rev-vdW-DF2": {"bonded": "Ir to 3 Ir; C to 1 Ir (×4)", "bonds_to_the_slab_Å": {"Ir1–Ir(s)": [2.49, 2.73, 2.75], "C2–Ir(s)": [2.0], "C4–Ir(s)": [1.96], "C7–Ir(s)": [2.19], "C8–Ir(s)": [2.25]}, "own_bonds_Å": {"Ir1–C2": 2.05, "C2–O3": 1.18, "Ir1–C4": 2.08, "C4–O5": 1.18, "Ir1–O6": 2.05, "O6–C7": 1.38, "C7–C8": 1.52, "C8–C10": 1.43, "Ir1–O11": 2.06, "C10–O11": 1.28, "C10–C12": 1.55, "C12–F13": 1.35, "C12–F14": 1.34, "C12–F15": 1.35, "C7–C16": 1.55, "C16–F17": 1.35, "C16–F18": 1.36, "C16–F19": 1.36}, "bader_charge_e": -0.62, "bader_charges_e": {"Ir1": 0.77, "C2": 0.82, "O3": -1.05, "C4": 0.83, "O5": -1.05, "O6": -0.96, "C7": 0.5, "C8": -0.09, "C10": 0.78, "O11": -1.04, "C12": 1.79, "F13": -0.6, "F14": -0.63, "F15": -0.64, "C16": 1.75, "F17": -0.64, "F18": -0.61, "F19": -0.64}, "work_function_eV": {"clean": 5.75, "with_it": 6.03}, "d_band_centre_of_the_bonded_atoms_when_clean_eV": -2.13, "largest_move_of_a_slab_atom_Å": 0.25, "wavenumbers_cm-1": "42 45 54 60 61 69 76 78 88 109 117 152 160 181 202 208 217 238 242 267 296 349 378 394 418 426 431 464 478 488 491 501 505 522 565 582 630 653 680 730 766 826 919 967 1030 1064 1091 1105 1108 1133 1163 1214 1377 1435 1818 1838 3047", "poses_and_their_eV_above_it_on_the_structures_mesh": [["Ir to 3 Ir; C to 1 Ir (×4)", 0.0], ["Ir to 3 Ir; C to 1 Ir (×2)", 0.08], ["Ir to 2 Ir; C to 1 Ir (×3); O to 1 Ir", 0.1]], "structure_Å": "Ir1 0.00 0.00 2.15; C2 -1.39 1.51 2.24; O3 -1.89 2.09 3.14; C4 1.58 1.36 2.20; O5 2.10 1.79 3.17; O6 1.31 -1.53 2.52; C7 1.00 -2.84 2.21; C8 -0.45 -3.30 2.24; H9 -0.55 -4.35 2.54; C10 -1.46 -2.48 2.83; O11 -1.46 -1.21 2.96; C12 -2.64 -3.14 3.57; F13 -2.41 -3.03 4.90; F14 -3.81 -2.53 3.29; F15 -2.77 -4.45 3.28; C16 1.83 -3.70 3.20; F17 3.15 -3.40 3.14; F18 1.42 -3.46 4.47; F19 1.69 -5.03 2.99; Ir(s) 0.01 -1.01 -0.13; Ir(s) -1.39 1.37 0.24; Ir(s) 1.46 1.34 0.25; Ir(s) 1.42 -3.34 0.12; Ir(s) -1.31 -3.37 0.16"}, "run_times": ["a search for a fragment's poses with the learned potential PET-MAD (169 atoms): 2,943 s on 16 vCPUs (AMD EPYC).", "relaxations with a learned potential, and not DFT (169 atoms): 50 s on one shared H100.", "rev-vdW-DF2 relaxation of a slab, 5 runs (150 to 169 atoms): 177 to 1,105 s each on 16 vCPUs (AMD EPYC, Intel Xeon).", "a run of the DFT code that needed more memory, 3 runs (150 to 169 atoms): 260 to 402 s each on 16 vCPUs (AMD EPYC, Intel Xeon).", "rev-vdW-DF2 single point on a slab, with a search for lower electronic states, 3 runs (150 to 169 atoms): 962 to 1,840 s each on 32 vCPUs (AMD EPYC, Intel Xeon).", "r²SCAN+rVV10 single point on a slab, with a search for lower electronic states, 2 runs (150 to 169 atoms): 475 to 712 s each on 16 vCPUs (AMD EPYC).", "optB88-vdW single point on a slab, with a search for lower electronic states, 2 runs (150 to 169 atoms): 189 to 250 s each on 16 vCPUs (AMD EPYC).", "RPBE single point on a slab, with a search for lower electronic states, 2 runs (150 to 169 atoms): 123 to 230 s each on 16 vCPUs (AMD EPYC).", "rev-vdW-DF2 single point on a slab, with a search for lower electronic states (150 atoms): 111 s on 16 vCPUs (AMD EPYC).", "rev-vdW-DF2 force constants of an adsorbate by finite differences in the DFT code, 4 runs (169 atoms): 1,744 to 2,438 s each on 16 vCPUs (AMD EPYC, Intel Xeon)."]}